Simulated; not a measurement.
{"formula": "Na2ThTe3", "space_group": "C2/m", "property": "effective masses", "method": {"name": "r²SCAN+rVV10 without spin–orbit coupling or phonons, as the bare bands' conductivity masses, averaged over each edge's carriers at 300 K", "program": "The DFT code and BoltzTraP2 26.3.1", "known_error": "We have no test on the bands of thorium, whose masses depend strongly on the functional."}, "notes": ["A carrier's mass is the harmonic mean over directions.", "The distance to the next band is the least at one k-point, among the states within 0.1 eV of the edge.", "In reality an actinide's 5f bands are much changed by spin–orbit coupling and by correlation, which are left out, so the figures for any edge that is made of them are only a rough guide.", "Coordinates of k are in the reciprocal axes of the conventional cell.", "The remaining notes are on the crystal's structure and ground state.", "The gap in r²SCAN+rVV10 is typically 20 to 30% too narrow, by our tests.", "With spin–orbit coupling a gap in r²SCAN+rVV10 is usually too narrow, so it needn't be nearer the real one than the gap without."], "caution": "Some of these results are doubtful; see the notes after them.", "values": {"electron_mass_mₑ": 0.69, "electron_masses_by_direction_mₑ": {"at 4° from [101]": 0.52, "along b": 0.57, "at 5° from [10−1]": 1.4}, "electron_density_of_states_mass_mₑ": 0.87, "effective_density_of_conduction_states_at_300_K_per_cm3": 2e+19, "conduction_bottom_at": "zone-boundary point k = (0, 1, 0)", "distance_to_the_next_conduction_band_eV": 0.28, "hole_mass_mₑ": 1.4, "hole_masses_by_direction_mₑ": {"at 7° from the normal to the ab plane": 0.86, "at 7° from a": 1.8, "along b": 2.4}, "hole_density_of_states_mass_mₑ": 3.9, "effective_density_of_valence_states_at_300_K_per_cm3": 1.9e+20, "valence_top_at": "zone-boundary point k = (0, 1, 0)", "distance_to_the_next_valence_band_eV": 0.0}, "structure": {"cell": {"a": 7.868, "b": 13.621, "c": 7.825, "beta": 109.61}, "sites": [["Na", "2a", 0, 0, 0], ["Na", "2d", 0, 0.5, 0.5], ["Na", "4g", 0, 0.3373, 0], ["Th", "4h", 0, 0.1674, 0.5], ["Te", "4i", 0.2355, 0, 0.742], ["Te", "8j", 0.2464, 0.1726, 0.2584]], "relaxed_in": "r²SCAN+rVV10", "starting_structure": "a calculated one, made by putting other elements into a structure from the Materials Project or the Crystallography Open Database and relaxing it with the learned potential PET-OMat"}, "ground_state": {"method": "r²SCAN+rVV10", "program": "dft", "energy_above_hull_meV_per_atom": 0, "magnetic_order": "none"}, "notes_on_the_results": {"notes": ["With spin–orbit coupling the valence top is at Γ, so the holes' masses may differ from these."]}, "run_times": {"this_property": ["r²SCAN+rVV10 single point with band energies, 6 runs (12 atoms, 3×3×3 k-mesh): from 7 s (bands at 46 k-points) to 50 s (bands at 320 k-points) on 16 vCPUs, summing to 2.4 min.", "BoltzTraP2, band interpolation and Boltzmann transport (12 atoms, 8 bands, 618 irreducible k-points): 21 s on 4 vCPUs (AMD EPYC).", "Together these used 39 vCPU-minutes."]}}